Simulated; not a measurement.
{"formula": "RhAgZn2", "space_group": "P4/mmm", "property": "electric field gradients and quadrupole couplings", "method": {"name": "r²SCAN", "program": "dft", "known_error": "In our tests on 74 crystals, 83 quadrupole couplings of various elements lay typically 10% from the measured ones, and within 25% four times in five, though small ones can be far off."}, "notes": ["The gradients are for atoms at rest. Vzz is the tensor's principal value of largest size. A coupling is the size of eQVzz/h, for the isotope's tabulated quadrupole moment Q (Stone, IAEA, INDC(NDS)-0833, 2021)."], "caution": "Some of these results are doubtful; see the notes after them.", "values": {"sites": {"Rh": {"Vzz_1e21_V_per_m2": 3.98, "asymmetry": 0.0}, "Ag": {"Vzz_1e21_V_per_m2": -2.55, "asymmetry": 0.0}, "Zn": {"Vzz_1e21_V_per_m2": 1.03, "asymmetry": 0.0, "Vzz_axis": "along c (towards a neighbouring Zn)", "isotope": "67Zn", "quadrupole_coupling_size_MHz": 3.04, "highest_NQR_line_MHz": 0.911}}}, "structure": {"cell": {"a": 3.014, "c": 6.335}, "sites": [["Rh", "1a", 0, 0, 0], ["Ag", "1b", 0, 0, 0.5], ["Zn", "2h", 0.5, 0.5, 0.227]], "relaxed_in": "r²SCAN", "starting_structure": "a calculated one from the Alexandria database"}, "ground_state": {"method": "r²SCAN", "program": "dft", "energy_above_hull_meV_per_atom": 36, "magnetic_order": "none"}, "notes_on_the_results": {"notes": ["At Rh and Ag, a coarser mesh of k-points may change the gradient by up to a quarter, or by 0.04 × 10²¹ V/m² where it is small."]}, "run_times": {"this_property": ["r²SCAN single point with electric field gradients (4 atoms, 17,496 k-points): 15 s on 16 vCPUs (AMD EPYC).", "r²SCAN single point with electric field gradients (4 atoms, 6,498 k-points): 20 s on 4 vCPUs (AMD EPYC).", "Together these used 5.3 vCPU-minutes."]}}